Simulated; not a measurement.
{"material": "amorphous Si₅₂B₄₈ oxynitride with 10% N", "family": "silicate glasses and oxynitrides", "design": {"base": "Si", "second": "B", "second_percent": 48, "third": null, "third_percent": 0, "fourth": null, "fourth_percent": 0, "nitrogen": 10}, "nominal_atomic_percent": {"B": 17.94, "N": 6.26, "O": 56.37, "Si": 19.43}, "method": "One cell of this glass, which learned potentials quenched from the melt and DFT then relaxed. One cell's values scatter about the glass's. Springs kept the hot anions from pairing. So fast a quench leaves more disorder than a real glass has, and the composition may really crystallise or unmix. VASP then calculated the cells in r²SCAN+rVV10 at one k-point, without spin. A cell counts as relaxed if no force is over 0.15 eV/Å. A learned potential proposes how the ions follow a strain or a field, and directions in which it slides are pinned. That can leave one cell's modulus a fifth too high. The moduli are Voigt's averages, an upper bound. Neighbours are counted within 1.32 times the cation's usual distance to its three nearest anions, and their means are over the cations. The mean bond length averages each kind of bond's median. The formation energy is from the elements' crystals and molecules, whose runs had their own cutoff and k-meshes, with no correction. The electrons' responses are plain r²SCAN's. The spectrum is of independent electrons on a finer mesh, with the empty bands raised by HSE06's shift. Tauc's line is fitted where α is 30,000 to 200,000 per cm, and no gap is given where it ends well below the cells' lowest transitions. The index is at 633 nm, from ε∞ in a finite field, with that spectrum's dispersion.", "check_against_measurements": {"summary": "Against measurements on dense films and bulk glasses of oxides and oxynitrides, this method's mean error, and its root-mean-square error in a change, were: density 1% low and 5% (45 cases); Young's modulus 18% low and 21% (29 cases); index 1% high and 3% (34 cases); dielectric constant κ 3% low and 37% (76 cases); Tauc gap 13% low and 23% (31 cases, and 1 with no value). Over amorphous materials of all sorts, they were 1% high and 2% for 50 bond lengths, and 1% high and 13% for 53 coordination numbers. No formation energy or thermal conductivity was compared.", "properties": {"density": {"bar": "met", "least_change_taken_as_resolved": "12%"}, "Young's modulus": {"bar": "missed, with an error in a change of 21% (23% among films), against a bar of 11% and 64% for predicting no change", "least_change_taken_as_resolved": "26%"}, "refractive index": {"bar": "missed, with an error in a change of 4.1% among films, against a bar of 3.5% and 19% for predicting no change", "least_change_taken_as_resolved": "7%"}, "dielectric constant κ": {"bar": "missed, with an error in a change of 37% (45% among films), against a bar of 15% and 90% for predicting no change", "least_change_taken_as_resolved": "57%"}, "Tauc gap": {"bar": "missed, with an error in a change of 23%, against a bar of 9% and 39% for predicting no change", "least_change_taken_as_resolved": "26%"}, "mean bond length": {"bar": "missed, with an error in a change of 2.7% among films, against a bar of 2% and 22% for predicting no change", "least_change_taken_as_resolved": "4%"}, "mean coordination number": {"bar": "missed, with an error in a change of 13% (15% among films), against a bar of 10% and 69% for predicting no change", "least_change_taken_as_resolved": "17%"}}}, "caution": "Some of these results are doubtful; see the notes after them.", "atoms_in_the_cell": {"B": 18, "N": 6, "O": 56, "Si": 19}, "density_g_per_cm3": 2.138, "youngs_modulus_gpa": 50.608, "mean_coordination": 3.514, "mean_bond_length_angstrom": 1.529, "formation_energy_ev_per_atom": -2.553, "bulk_modulus_gpa": 38.369, "shear_modulus_gpa": 19.766, "failures": [], "structure_from_the_learned_potential": {"cubic_cell_side_angstrom": 11.018, "positions_angstrom": {"B": [[9.176, 10.877, 6.77], [9.57, 4.257, 9.218], [6.164, 6.353, 5.639], [5.698, 2.516, 7.621], [9.424, 6.447, 10.014], [2.835, 5.985, 7.255], [10.162, 10.919, 0.849], [0.204, 2.953, 4.157], [10.986, 8.689, 3.506], [0.894, 10.627, 2.542], [3.144, 5.149, 9.578], [0.944, 9.046, 8.895], [9.225, 3.271, 2.79], [10.328, 8.7, 10.626], [5.431, 8.686, 4.802], [9.788, 4.416, 6.833], [7.175, 8.754, 1.344], [8.319, 7.069, 2.931]], "N": [[1.146, 8.78, 7.47], [7.268, 6.566, 6.625], [0.349, 0.468, 1.483], [10.17, 7.294, 10.919], [4.175, 10.882, 10.063], [0.181, 7.559, 2.679]], "O": [[9.88, 2.853, 1.662], [9.721, 5.365, 5.856], [7.064, 2.552, 7.496], [3.344, 5.97, 8.501], [9.063, 0.628, 0.556], [8.529, 7.041, 4.283], [5.635, 7.331, 4.822], [0.97, 2.418, 3.156], [10.146, 9.559, 0.639], [2.218, 4.866, 6.79], [2.199, 10.328, 2.919], [10.663, 9.106, 9.355], [9.045, 3.001, 9.228], [10.876, 9.991, 3.269], [9.903, 3.246, 3.992], [3.792, 9.107, 7.959], [5.991, 0.071, 7.916], [5.253, 6.218, 0.794], [4.949, 2.848, 6.516], [5.537, 3.72, 1.435], [2.78, 9.545, 5.464], [5.728, 5.089, 5.417], [4.716, 9.287, 3.751], [7.201, 10.092, 1.453], [4.256, 8.15, 10.377], [9.62, 7.873, 6.563], [9.026, 6.222, 2.109], [6.833, 8.156, 0.173], [1.958, 9.21, 9.775], [5.093, 2.183, 8.791], [0.429, 8.251, 4.837], [5.743, 9.465, 5.848], [1.887, 5.073, 10.13], [6.116, 6.591, 9.247], [0.48, 5.356, 1.37], [8.021, 10.36, 6.305], [9.189, 0.824, 7.727], [10.165, 4.805, 8.099], [2.954, 7.085, 6.43], [9.358, 3.156, 6.62], [2.702, 7.768, 3.536], [6.751, 0.768, 10.34], [5.745, 2.881, 3.922], [9.448, 5.09, 10.291], [6.89, 1.533, 1.872], [4.207, 4.54, 10.182], [7.501, 8.042, 2.478], [8.689, 6.939, 8.983], [3.463, 3.913, 4.669], [3.062, 4.762, 1.462], [10.367, 10.377, 6.273], [1.414, 5.543, 4.327], [7.026, 8.769, 8.153], [0.865, 3.262, 5.315], [7.933, 3.703, 2.767], [1.261, 2.968, 0.592]], "Si": [[5.582, 7.288, 10.635], [3.601, 9.44, 9.591], [0.349, 2.174, 1.662], [6.659, 9.923, 7.092], [5.01, 3.663, 5.129], [7.43, 0.507, 0.745], [10.458, 6.594, 1.44], [8.788, 6.682, 5.828], [10.868, 8.853, 6.387], [1.331, 7.022, 3.835], [2.749, 8.669, 6.845], [1.67, 4.539, 0.638], [6.513, 2.965, 2.489], [3.108, 9.319, 3.883], [7.258, 7.177, 8.254], [4.542, 4.771, 0.75], [8.613, 2.327, 7.802], [5.411, 0.667, 9.364], [2.049, 4.353, 5.277]]}}, "structure_relaxed_by_dft": {"cubic_cell_side_angstrom": 10.989, "positions_angstrom": {"B": [[9.138, 10.88, 6.727], [9.612, 4.197, 9.221], [6.155, 6.288, 5.624], [5.587, 2.463, 7.617], [9.453, 6.406, 9.968], [2.849, 5.987, 7.208], [10.154, 10.919, 0.838], [0.162, 3.014, 4.146], [10.938, 8.717, 3.491], [0.905, 10.65, 2.537], [3.167, 5.177, 9.536], [0.936, 8.999, 8.862], [9.161, 3.324, 2.77], [10.304, 8.698, 10.582], [5.428, 8.628, 4.782], [9.832, 4.41, 6.86], [7.179, 8.729, 1.355], [8.301, 7.005, 2.921]], "N": [[1.14, 8.763, 7.435], [7.267, 6.484, 6.605], [0.345, 0.52, 1.488], [10.14, 7.296, 10.874], [4.167, 10.764, 10.097], [0.14, 7.58, 2.674]], "O": [[9.82, 2.885, 1.652], [9.832, 5.424, 5.941], [6.953, 2.51, 7.494], [3.384, 5.97, 8.443], [9.049, 0.639, 0.506], [8.502, 6.91, 4.267], [5.643, 7.271, 4.796], [0.938, 2.496, 3.142], [10.173, 9.56, 0.626], [2.226, 4.865, 6.76], [2.208, 10.344, 2.917], [10.619, 9.105, 9.302], [8.947, 3.01, 9.204], [10.852, 10.018, 3.263], [9.837, 3.333, 3.977], [3.784, 9.049, 7.956], [5.956, 0.013, 7.936], [5.308, 6.155, 0.826], [4.843, 2.801, 6.507], [5.488, 3.639, 1.428], [2.798, 9.538, 5.441], [5.669, 5.038, 5.429], [4.73, 9.241, 3.724], [7.234, 10.066, 1.452], [4.23, 8.017, 10.353], [9.549, 7.916, 6.509], [9.005, 6.177, 2.072], [6.812, 8.141, 0.185], [1.943, 9.093, 9.763], [4.985, 2.107, 8.779], [0.427, 8.265, 4.827], [5.713, 9.393, 5.85], [1.909, 5.133, 10.095], [6.153, 6.529, 9.25], [0.515, 5.396, 1.376], [7.978, 10.345, 6.288], [9.154, 0.881, 7.659], [10.32, 4.667, 8.126], [2.949, 7.084, 6.375], [9.194, 3.249, 6.602], [2.676, 7.776, 3.502], [6.715, 0.787, 10.324], [5.713, 2.837, 3.929], [9.513, 5.058, 10.278], [6.901, 1.506, 1.899], [4.22, 4.546, 10.145], [7.514, 8.017, 2.489], [8.722, 6.837, 8.903], [3.416, 3.872, 4.629], [3.064, 4.751, 1.452], [10.336, 10.386, 6.233], [1.405, 5.552, 4.305], [7.039, 8.698, 8.123], [0.81, 3.287, 5.326], [7.861, 3.732, 2.751], [1.22, 3.013, 0.554]], "Si": [[5.596, 7.226, 10.624], [3.589, 9.338, 9.598], [0.331, 2.222, 1.645], [6.637, 9.863, 7.082], [4.953, 3.619, 5.122], [7.43, 0.512, 0.737], [10.432, 6.603, 1.426], [8.788, 6.649, 5.823], [10.828, 8.859, 6.362], [1.307, 7.032, 3.813], [2.748, 8.659, 6.817], [1.674, 4.567, 0.617], [6.475, 2.93, 2.494], [3.119, 9.318, 3.853], [7.27, 7.106, 8.226], [4.545, 4.735, 0.751], [8.508, 2.352, 7.774], [5.363, 0.607, 9.377], [2.021, 4.353, 5.254]]}}, "notes_on_the_results": {"known_limit": "Over the 6 cells of amorphous Si₅₂B₄₈ oxynitride with 10% N, 11 of the 107 B atoms have only two neighbours. The learned potential's fast quench often leaves such atoms, so boron's coordination here, and the properties that depend on it, needn't be a real glass's."}, "run_times": ["melt and quench on the learned potential PET-MAD-S 1.6 (with VASP's single points, to correct its pressure), 5 runs (99 atoms): 5,879 to 7,565 s each on 4 vCPUs (AMD EPYC).", "r²SCAN+rVV10 relaxation in VASP, 6 runs (99 atoms): 310 to 916 s each on 16 vCPUs (AMD EPYC, Intel Xeon).", "r²SCAN response to a field in VASP, 4 runs (99 atoms): 1,135 to 1,416 s each on 16 vCPUs (AMD EPYC).", "r²SCAN+rVV10 force constants in VASP, 4 runs (99 atoms): 472 to 605 s each on 16 vCPUs (AMD EPYC, Intel Xeon).", "r²SCAN+rVV10 elastic constants in VASP, 5 runs (99 atoms): 408 to 1,152 s each on 16 vCPUs (AMD EPYC, Intel Xeon).", "HSE06 levels in VASP, 4 runs (99 atoms): 105 to 149 s each on 16 vCPUs (AMD EPYC, Intel Xeon).", "r²SCAN optical spectrum in VASP, 4 runs (99 atoms): 185 to 406 s each on 16 vCPUs (AMD EPYC, Intel Xeon).", "r²SCAN response to a field in VASP (again, by damped steps, as the Born charges had missed their sum rule), 3 runs (99 atoms): 1,149 to 2,005 s each on 16 vCPUs (AMD EPYC, Intel Xeon).", "melt and quench on the learned potential PET-MAD-S 1.6 (99 atoms): 4,708 s on 4 vCPUs (AMD EPYC).", "r²SCAN+rVV10 elastic constants in VASP, with no result: 912 s on 16 vCPUs (AMD EPYC)."]}